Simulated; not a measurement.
{"formula": "Cu", "space_group": "Fm-3m", "property": "sound speeds, the Debye temperature, and rough estimates of the thermal conductivity", "method": {"name": "Christoffel's equation for sound, starting from the crystal as relaxed in r²SCAN", "program": "VASP 6.6.1", "run_in": "r²SCAN", "by_quantity": ["Debye temperature, longitudinal speed of sound, transverse speed of sound: r²SCAN, from the elastic constants"], "in_general": "The elastic constants, from strained cells in the ground state's own method, give the speeds and the Debye temperature. Cahill's model gives the conductivity of a glass, and Slack's formula a rough one for the crystal, with no scattering calculated and the anharmonicity guessed from Poisson's ratio. In our test on 51 measured crystals, with r²SCAN's elastic constants, Slack's was typically off by a factor of 2.6, either way. The ground state's own program gives the stresses. Our own scripts fit the elastic constants to them, and apply the published formulas."}, "values": {"longitudinal_sound_speed_of_a_polycrystal_in_km/s": 5.11, "shear_sound_speed_of_a_polycrystal_in_km/s": 2.5, "Debye_mean_of_the_sound_speeds_in_km/s": 2.76, "highest_sound_speed_in_any_direction_in_km/s": 5.57, "lowest_sound_speed_in_any_direction_in_km/s": 1.77, "acoustic_impedance_of_a_polycrystal_in_MRayl": 47.3, "Debye_temperature_from_the_elastic_constants_in_K": 365, "least_lattice_thermal_conductivity_at_300_K_by_Cahill's_model_in_W/(m_K)": 0.98, "lattice_thermal_conductivity_at_300_K_by_Slack's_formula_in_W/(m_K)": null}, "structure": {"cell": {"a": 3.573}, "sites": [["Cu", "4a", 0, 0, 0]], "relaxed_in": "r²SCAN", "starting_structure": "a measured one from the Crystallography Open Database"}, "notes_on_the_results": {"notes": ["Sound, from the elastic constants by VASP's r²SCAN: in a polycrystal 5.11 km/s lengthwise and 2.50 in shear, from a bulk modulus of 164 GPa, a shear modulus of 58.1 GPa and a density of 9.26 g/cm³. Its acoustic impedance is 47.3 MRayl.", "The three waves' speeds in km/s are 4.68, 3.16 and 3.16 along a. Over all directions they range from 1.77 to 5.57.", "Debye temperature: 365 K, from a mean speed of 2.76 km/s, which is over the single crystal's directions and weights the slowest waves most.", "Cahill's model gives 0.98 W/(m K) at 300 K for the conductivity that its lattice would have as a glass, which is roughly the least that it could have.", "In r²SCAN it is a metal, whose electrons carry and scatter heat, so Slack's estimate is left out."]}, "run_times": {"this_calculation": ["The learned potential PET-OMat, finite-difference Hessian to precondition DFT's relaxation, 2 runs (1 atom): 2 s each on 4 vCPUs (AMD EPYC).", "VASP, r²SCAN relaxation in a fixed cell for the elastic constants, 2 runs (1 atom, 32×32×32 k-mesh, 1 step): 96 s to 2.9 min each on 16 vCPUs.", "Together these used 73 vCPU-minutes."]}}